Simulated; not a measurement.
{"formula": "YCo2Sn2", "space_group": "P2_1/m", "property": "electric field gradients and quadrupole couplings", "method": {"name": "r²SCAN", "program": "dft", "known_error": "In our tests on 74 crystals, none a known magnet or with a U, 83 quadrupole couplings lay typically 10% from the measured ones, but small ones can be far off, and in four salts with nearly degenerate d orbitals Fe's Mössbauer splittings were mostly 1.6 to 3 times too large."}, "notes": ["The gradients are for atoms at rest. Vzz is the tensor's principal value of largest size. A coupling is the size of eQVzz/h, for the isotope's tabulated quadrupole moment Q (Stone, IAEA, INDC(NDS)-0833, 2021). A site's number counts its element's sites in the structure's order.", "Spin–orbit coupling is left out, which can move the gradients at and beside Sn. In our tests it moved some heavy elements' by next to nothing, and Bi's in Bi₂Se₃ by over half.", "The gradients are those of the magnetic state, whose order, uneven filling of the orbitals or slight distortion can give a site a gradient or an asymmetry that the structure's symmetry forbids. Where it makes a site's atoms differ, the largest is given. An NQR line leaves out the hyperfine field of that order, which would split it.", "The remaining notes are on the crystal's structure and ground state.", "r²SCAN puts the magnetic metals Cr, Fe and Co too low in energy beside many of their compounds, so one that has been made can seem unstable, most of all where that element is among its competing phases.", "r²SCAN can give a metal moments that are too large, or that the real one lacks, and can choose the wrong order."], "caution": "Some of these results are doubtful; see the notes after them.", "values": {"sites": {"Y": {"Vzz_1e21_V_per_m2": 3.2, "asymmetry": 0.49}, "Co1": {"Vzz_1e21_V_per_m2": -1.54, "asymmetry": 0.79, "Vzz_axis": "along b", "isotope": "59Co", "quadrupole_coupling_size_MHz": 15.6, "highest_NQR_line_MHz": 3.12}, "Co2": {"Vzz_1e21_V_per_m2": 0.98, "asymmetry": 0.93, "Vzz_axis": "at 14° to its shortest bond (to Sn)", "isotope": "59Co", "quadrupole_coupling_size_MHz": 9.97, "highest_NQR_line_MHz": 1.94}, "Sn1": {"Vzz_1e21_V_per_m2": -3.92, "asymmetry": 0.56}, "Sn2": {"Vzz_1e21_V_per_m2": -7.91, "asymmetry": 0.22}}}, "structure": {"cell": {"a": 4.4, "b": 4.391, "c": 10.025, "beta": 92.55}, "sites": [["Y", "2e", 0.2424, 0.25, 0.2649], ["Co", "2e", 0.2279, 0.25, 0.8732], ["Co", "2e", 0.7269, 0.25, 0.4999], ["Sn", "2e", 0.2441, 0.25, 0.6285], ["Sn", "2e", 0.744, 0.25, 0.0001]], "relaxed_in": "r²SCAN", "starting_structure": "a guess, made by putting other elements into a known structure and scaling its cell"}, "ground_state": {"method": "r²SCAN", "program": "dft", "energy_above_hull_meV_per_atom": 179, "magnetic_order": "antiferromagnetic"}, "notes_on_the_results": {"notes": ["By Löwdin's projections, Co1's d orbitals hold 8.08 electrons, and dxy + dx²−y² − (dxz + dyz)/2 − dz² is −0.05, with z along the axis of Vzz; Co2's d orbitals hold 7.90 electrons, and dxy + dx²−y² − (dxz + dyz)/2 − dz² is +0.07, with z along the axis of Vzz. These counts move charge from anions to cations, so they compare only between sites with like neighbours, and to about 0.03 electron. A positive imbalance makes Vzz more positive, but uneven p orbitals, which aren't counted, often outweigh it.", "At Y, Sn1 and Sn2, a coarser mesh of k-points may change the gradient by up to a quarter, or by 0.04 × 10²¹ V/m² where it is small.", "Where the asymmetry is near 1, Vzz's sign and axis say little.", "The remaining notes are on the crystal's structure and ground state.", "The crystal's relaxation began in space group P4/nmm with 10 atoms in the primitive cell, and didn't keep that symmetry."]}, "run_times": {"this_property": ["r²SCAN single point with electric field gradients, 2 runs (20 atoms, spin-polarised): 1.7 min (240 k-points) and 2.2 min (480 k-points) on 16 vCPUs (AMD EPYC).", "r²SCAN single point (20 atoms, 256 k-points, spin-polarised): 2.1 min on 16 vCPUs (AMD EPYC).", "Together these used 96 vCPU-minutes."]}}